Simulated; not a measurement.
{"formula": "Sr2Mn2SnO8", "space_group": "C2/m", "property": "relaxed structure and formation energy", "method": {"name": "r²SCAN+U (U = 1.7 eV on Mn)", "program": "dft", "known_error": "On oxides and halides with a U in our tests, it missed measured formation enthalpies by 0.03 eV per atom and volumes by 1% on average. Its competing phases and elements may have used any of our builds. Put on one zero, their energies agreed within 0.13 meV per atom in nine of ten, but about one magnetic run in fifty ended in another state."}, "notes": ["A learned potential took the relaxation's first steps, and DFT finished it. No distortion of lower symmetry was looked for, except any that an order of spins or orbitals brings, so the crystal may be unstable against one.", "The values with spin–orbit coupling rest on a further run, with no atom moved and the spins started along c. All the others leave it out.", "The hull is built from a list of measured and predicted phases of these elements, in the same method. Most of those were relaxed by a learned potential and then loosely by DFT, which in a few left the potential's cell as it was.", "The energies of the metals with a U, and of O₂, F₂ and Cl₂, each have a shift that is fitted to measured formation enthalpies.", "A label such as O1 counts that element's sites, in the structure's order.", "The formation energy is relative to fcc Sr (ferromagnetic in r²SCAN, unlike the real metal; the moments lower that metal by about 8 meV per Sr atom), Mn's fitted energy, grey Sn and O₂'s fitted energy.", "Our list of phases has no other structure of this formula, so none was compared.", "Its gap is called direct or indirect in the zone of the magnetic cell, which is twice as large as the crystal's primitive cell and folds its bands.", "In our tests on oxides, the gap in r²SCAN with a U missed measured ones by 0.5 eV on average, and was about as often too wide as too narrow.", "r²SCAN+U can choose the wrong magnetic order, or give one to a crystal that really has none."], "structure": {"cell": {"a": 11.716, "b": 5.927, "c": 5.321, "beta": 109.77}, "sites": [["Sr", "4i", 0.2775, 0, 0.3213], ["Mn", "4g", 0, 0.2605, 0], ["Sn", "2c", 0, 0, 0.5], ["O", "4i", 0.0936, 0, 0.9122], ["O", "4i", 0.405, 0, 0.0445], ["O", "8j", 0.0973, 0.2323, 0.368]], "relaxed_in": "r²SCAN+U (U = 1.7 eV on Mn)", "before_relaxation": {"source": "a calculated one from the Open Quantum Materials Database", "space_group": "C2/m", "cell": {"a": 11.61, "b": 5.964, "c": 5.335, "beta": 109.77}, "sites": [["Sr", "4i", 0.2778, 0, 0.3225], ["Mn", "4g", 0, 0.2598, 0], ["Sn", "2c", 0, 0, 0.5], ["O", "4i", 0.096, 0, 0.9131], ["O", "4i", 0.4023, 0, 0.0413], ["O", "8j", 0.0991, 0.2326, 0.3701]]}}, "values": {"formation_energy_eV_per_atom": -2.363, "energy_above_hull_meV_per_atom": 53, "band_gap_eV": 2.08, "gap_is_direct": false, "least_direct_gap_eV": 2.25, "density_g_per_cm3": 5.08, "volume_Å3_per_atom": 13.37, "magnetic_order": "antiferromagnetic", "kind_of_order_is_decided_in_this_method": true, "net_moment_μB_per_formula_unit": 0.0, "formation_energy_with_spin_orbit_eV_per_atom": -2.361, "band_gap_with_spin_orbit_eV": 2.08, "dimensions_of_bonding": 3, "is_polar": false, "nearest_neighbours_Å": {"Mn–O": 1.87, "Sn–O": 2.06, "Sr–O": 2.4}, "neighbours": {"Sr": "6 O at 2.40 to 2.60 Å [distorted SrO₆ trigonal prism]", "Mn": "6 O (2 at 1.87, 2 at 1.91 and 2 at 2.04 Å) [MnO₆ octahedron, angles 81 to 99°]", "Sn": "6 O (4 at 2.06 and 2 at 2.09 Å) [SnO₆ octahedron, angles 78 to 102°]", "O1": "2 Mn at 2.04 Å, 1 Sn at 2.09 Å and 1 Sr at 2.49 Å", "O2": "2 Mn at 1.87 Å (99° apart) and 1 Sr at 2.43 Å", "O3": "1 Mn at 1.91 Å, 1 Sn at 2.06 Å (Mn–O–Sn 102°) and 2 Sr at 2.40 and 2.60 Å"}, "shortest_distances_of_other_pairs_Å": {"Mn–Mn": 2.84, "Mn–Sn": 3.08, "Sr–Mn": 3.48, "Sr–Sn": 3.68, "Sr–Sr": 3.69}, "lowest_mixture_of_other_formulas": [{"formula": "SrMnO3", "space_group": "C222_1", "share_of_atoms": 0.769, "formation_energy_eV_per_atom": -2.551, "structure_is_from": "the Materials Project"}, {"formula": "SnO2", "space_group": "P4_2/mnm", "share_of_atoms": 0.231, "formation_energy_eV_per_atom": -1.968, "structure_is_from": "the Materials Project"}], "energy_above_that_mixture_meV_per_atom": 53}, "notes_on_the_results": {"notes": ["Through its 6 O, Sr shares edges with 2 Sr, 2 Mn and 1 Sn, and corners with 4 Mn and 3 Sn. Through its 6 O, Mn shares edges with 2 Sr, 2 Mn and 2 Sn, and corners with 4 Sr. Through its 6 O, Sn shares edges with 2 Sr and 4 Mn, and corners with 6 Sr.", "Occupations of the d shells' natural orbitals, out of 1 for each spin, with U = 1.7 eV on Mn: Mn, majority 0.99 × 3, 0.50, 0.49 and minority 0.31 × 2, 0.15, 0.12, 0.10."]}, "run_times": {"relaxation_and_ground_state": ["The learned potential PET-OMat, first guess at the structure, which DFT may not use (13 atoms): 10 s on 4 vCPUs (Intel Xeon).", "r²SCAN+U single point, 7 runs (13 atoms): from 10 s (60 k-points, spin-polarised, light settings) to 20 s (60 k-points, spin-polarised) on 4 vCPUs (AMD EPYC), summing to 99 s.", "r²SCAN+U single point, 13 runs (spin-polarised): from 7 s (26 atoms, 30 k-points, light settings) to 20 s (26 atoms, 120 k-points) on 16 vCPUs (AMD EPYC), summing to 2.4 min.", "r²SCAN+U relaxation (13 atoms, 60 k-points, spin-polarised, 6 steps): 12 s on 16 vCPUs (AMD EPYC).", "r²SCAN+U single point with band energies, 4 runs (26 atoms, spin-polarised): from 10 s (24 k-points, bands at 12 k-points) to 40 s (120 k-points, bands at 78 k-points) on 16 vCPUs (AMD EPYC), summing to 1.8 min.", "r²SCAN+U+SOC single point with band energies (26 atoms, 24 k-points, bands at 12 k-points): 1.9 min on 16 vCPUs (AMD EPYC).", "Together these used 1.8 vCPU-hours."]}}